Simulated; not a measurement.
{"formula": "LiGaSi2O6", "space_group": "P2_1/c", "property": "relaxed structure and formation energy", "method": {"name": "r²SCAN", "program": "dft", "known_error": "On oxides and halides in our tests, it missed measured formation enthalpies by 0.07 eV per atom and volumes by 1% on average. Its competing phases and elements may have used any of our builds. Put on one zero, their energies agreed within 0.13 meV per atom in nine of ten, but about one magnetic run in fifty ended in another state."}, "notes": ["The hull is built from a list of measured and predicted phases of these elements, in the same method. Most of those were relaxed by a learned potential and then loosely by DFT, which in a few left the potential's cell as it was.", "A label such as Si1 counts that element's sites, in the structure's order.", "The formation energy is relative to bcc Li, α-Ga, diamond Si and O₂ molecules.", "The gap in r²SCAN is typically 20 to 30% too narrow, by our tests."], "values": {"formation_energy_eV_per_atom": -2.712, "energy_above_hull_meV_per_atom": 12, "cohesive_energy_eV_per_atom": 5.79, "band_gap_eV": 5.43, "gap_is_direct": true, "least_direct_gap_eV": 5.43, "density_g_per_cm3": 3.77, "volume_Å3_per_atom": 10.08, "magnetic_order": "none", "dimensions_of_bonding": 3, "is_polar": false, "nearest_neighbours_Å": {"Si–O": 1.59, "Ga–O": 1.89, "Li–O": 2.04}, "neighbours": {"Li": "7 O (5 at 2.04 to 2.33 and 2 at 2.81 to 2.85 Å) and 1 Si at 2.82 Å [3 more O at 3.40 to 3.43 Å]", "Ga": "6 O at 1.89 to 2.10 Å [GaO₆ octahedron, uneven bonds, angles 80 to 100°]", "Si1 and Si2": "4 O at 1.59 to 1.65 Å [SiO₄ tetrahedron, angles 104 to 116°]", "O1": "2 Si at 1.63 Å (139° apart) and 1 Li at 2.33 Å", "O2 and O5": "1 Si at 1.59 to 1.60 Å, 1 Ga at 1.89 to 1.91 Å and 1 Li at 2.08 to 2.15 Å", "O3 and O4": "1 Si at 1.64 to 1.65 Å, 2 Ga at 1.98 to 2.10 Å and 1 Li at 2.04 to 2.05 Å", "O6": "2 Si at 1.63 Å (138° apart) and 2 Li at 2.81 and 2.85 Å"}, "shortest_distances_of_other_pairs_Å": {"Li–Ga": 2.94, "Si–Si": 3.04, "Ga–Ga": 3.13, "Ga–Si": 3.16}, "lowest_mixture_of_other_formulas": [{"formula": "LiGaSiO4", "space_group": "R3", "share_of_atoms": 0.7, "formation_energy_eV_per_atom": -2.597, "structure_is_from": "the Materials Project"}, {"formula": "SiO2", "space_group": "P3_221", "share_of_atoms": 0.3, "formation_energy_eV_per_atom": -3.021, "structure_is_from": "the Materials Project"}], "energy_above_that_mixture_meV_per_atom": 12}, "measured": ["Measured at 280 K: a = 9.173 Å, b = 8.563 Å, c = 5.267 Å and β = 102.47° (European Journal of Mineralogy, 2009; COD 9013864). The relaxed volume is 0.2% smaller. In the measured cell, the relaxed fractional coordinates put every atom within 0.27 Å of its measured place.", "Measured: volume 10.08 Å³/atom (250 K, diffraction).", "Measured: volume 10.04 Å³/atom (150 K, diffraction).", "Measured: volume 10.03 Å³/atom (125 K, diffraction)."], "structure": {"cell": {"a": 9.166, "b": 8.599, "c": 5.234, "beta": 102.33}, "sites": [["Li", "4e", 0.2487, 0.0069, 0.0161], ["Ga", "4e", 0.2503, 0.6502, 0.0179], ["Si", "4e", 0.0482, 0.1594, 0.2732], ["Si", "4e", 0.4503, 0.1603, 0.6969], ["O", "4e", 0.1095, 0.2323, 0.0283], ["O", "4e", 0.1153, 0.5122, 0.8055], ["O", "4e", 0.1352, 0.668, 0.2963], ["O", "4e", 0.3657, 0.6668, 0.738], ["O", "4e", 0.3767, 0.5045, 0.2338], ["O", "4e", 0.3947, 0.2183, 0.3958]], "relaxed_in": "r²SCAN", "before_relaxation": {"source": "a measured one from the Crystallography Open Database", "space_group": "P2_1/c", "cell": {"a": 9.173, "b": 8.563, "c": 5.267, "beta": 102.47}, "sites": [["Li", "4e", 0.2494, 0.0161, 0.0063], ["Ga", "4e", 0.2501, 0.6514, 0.0053], ["Si", "4e", 0.0469, 0.1587, 0.282], ["Si", "4e", 0.453, 0.1588, 0.7097], ["O", "4e", 0.1078, 0.2439, 0.0478], ["O", "4e", 0.1146, 0.5124, 0.7988], ["O", "4e", 0.136, 0.6667, 0.2854], ["O", "4e", 0.364, 0.6662, 0.7254], ["O", "4e", 0.3826, 0.5105, 0.2155], ["O", "4e", 0.394, 0.2411, 0.4293]]}}, "notes_on_the_results": {"notes": ["DFT reaches this structure both by itself and after a learned potential has taken the relaxation's first steps. No distortion of lower symmetry was looked for, except any that an order of spins or orbitals brings, so the crystal may be unstable against one.", "Through its 7 O, Li shares edges with 3 Ga and 3 Si, and corners with 2 Li and 4 Si. Through its 6 O, Ga shares edges with 3 Li and 2 Ga, and corners with 6 Si. Through its 4 O, Si1 shares an edge with 1 Li, and corners with 2 Li, 3 Ga and 2 Si (Si–O–Si 139°). Through its 4 O, Si2 shares edges with 2 Li, and corners with 2 Li, 3 Ga and 2 Si (Si–O–Si 138°).", "Another structure of this formula, a measured one (COD 9013865) in space group C2/c, lies 1 meV per atom above the crystal, which counts as a tie, and has nearly the same volume.", "The relaxed crystal is itself among the listed phases, one from the Materials Project, and the Materials Project or the COD lists a sample in its space group.", "No moments survive from a start with parallel spins.", "The band gap is direct, at Γ. The valence bands are as high at the zone-boundary point k = (0.5, 0, 0), to within 0.01 eV. Here k is in the reciprocal axes of the conventional cell."]}, "run_times": {"relaxation_and_ground_state": ["The learned potential PET-MAD, first guess at the structure, which DFT may not use (40 atoms): 25 s on 4 vCPUs (AMD EPYC).", "r²SCAN single point, 3 runs (40 atoms): from 12 s (24 k-points, spin-polarised) to 15 s (112 k-points) on 16 vCPUs (AMD EPYC), summing to 41 s.", "r²SCAN relaxation, 2 runs (40 atoms): 8 s (24 k-points, 4 steps) and 13 s (16 k-points, 7 steps) on 16 vCPUs.", "r²SCAN single point with band energies, 2 runs (40 atoms, 24 k-points): 12 s (bands at 21 k-points) and 21 s (bands at 66 k-points) on 16 vCPUs (AMD EPYC).", "Together these used 27 vCPU-minutes."]}}